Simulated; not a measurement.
{"formula": "Fe3Sn", "space_group": "P6_3/mmc", "property": "magnetic moments under pressure", "method": {"name": "r²SCAN, from cells of slightly less and more volume with the shape and atoms relaxed, at 0 K", "program": "dft", "known_error": "In our tests of r²SCAN on three strongly magnetic metals, the net moment's fall with pressure was within 12% of the measured one in two of them, but three times too small in YFe₂, and in 29 crystals whose d ln m/d ln V was 1 or more, another meta-GGA found no magnetic order in half, and typically differed by a factor of two in the rest."}, "notes": ["The values leave out spin–orbit coupling.", "The remaining notes are on the crystal's structure and ground state.", "r²SCAN puts the magnetic metals Cr, Fe and Co too low in energy beside many of their compounds, so one that has been made can seem unstable, most of all where that element is among its competing phases. r²SCAN puts grey tin, the reference for Sn, about 0.1 eV per atom too far below white tin, the metal (against the real difference in Mehl et al., arXiv:2010.07168). So a metal's formation energy can be about 0.1 eV too high for each Sn atom, as our fit to measured intermetallics also finds, with a wide scatter. That changes its energy above the hull only where elemental Sn is a competing phase.", "r²SCAN can give a metal moments that are too large, or that the real one lacks, and can choose the wrong order."], "values": {"log_moment_slope_with_log_volume": 0.55, "hydrostatic_bulk_modulus_GPa": 118}, "structure": {"cell": {"a": 5.493, "c": 4.342}, "sites": [["Fe", "6h", 0.8495, 0.699, 0.25], ["Sn", "2c", "1/3", "2/3", 0.25]], "relaxed_in": "r²SCAN", "starting_structure": "a measured one from the Crystallography Open Database"}, "ground_state": {"method": "r²SCAN", "program": "dft", "energy_above_hull_meV_per_atom": 64, "magnetic_order": "ferromagnetic"}, "notes_on_the_results": {"notes": ["With 2% less and more volume (steps of 0.02 in ln V), and the shape and atoms relaxed, in the same magnetic order, the pressure changes by +2.46 and −2.26 GPa, which is a bulk modulus of 118 GPa. Each 1% of volume changes a by 0.37% and c by 0.25%.", "The integral of the spin density's size, which is 2.23 μB per atom, changes by −1.19% when squeezed and by +1.02% when stretched, so d ln m/d ln V is 0.55. The net moment changes by −0.093 and +0.077 μB per formula unit."]}, "run_times": {"this_property": ["r²SCAN relaxation in a fixed cell, 7 runs (8 atoms, 972 k-points, spin-polarised): from 17 s (1 step) to 83 s (3 steps) on 16 vCPUs, summing to 5.3 min."]}}